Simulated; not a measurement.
{"formula": "Bi6WO12", "space_group": "R-3", "property": "large polarons", "method": {"name": "r²SCAN, by Fröhlich's model and Feynman's solution of it, from the band masses, the Born charges and the vibrations at Γ", "program": "dft", "known_error": "In our tests on six simple semiconductors and halides, the electrons' coupling lay within 20% of the value that follows from measurements in five (listed by Devreese, arXiv:cond-mat/0004497) and was half of it in CuCl (whose measured phonon we took from memory), and holes, edges of d or f bands and compounds of Pb, Bi or Po weren't tested."}, "notes": ["Spin–orbit coupling is left out. Where an edge is made of the levels of Bi or W, other than s levels, it can change that carrier's mass severalfold, and the other values change with the mass.", "Masses are in electron masses, at the polar phonons' energy from each band edge, and α is the Fröhlich coupling. The model leaves out short-range forces, which can trap a carrier whatever its α.", "Here k is in the reciprocal vectors of the cell that is given.", "The remaining notes are on the crystal's structure and ground state.", "With spin–orbit coupling a gap in r²SCAN is usually too narrow, so it needn't be nearer the real one than the gap without."], "structure": {"cell": {"a": 10.446, "c": 9.353}, "sites": [["Bi", "18f", 0.0466, 0.2374, 0.6599], ["W", "3a", 0, 0, 0], ["O", "18f", 0.0409, 0.1686, 0.8835], ["O", "18f", 0.0393, 0.1994, 0.3861]], "relaxed_in": "r²SCAN", "starting_structure": "a calculated one from the Alexandria database"}, "values": {"electron_frohlich_coupling": 2.26, "electron_polaron_binding_meV": 134, "electron_polaron_mass_m_e": 1.7, "hole_frohlich_coupling": 2.61, "hole_polaron_binding_meV": 157, "hole_polaron_mass_m_e": 2.2, "mean_longitudinal_polar_phonon_meV": 57}, "ground_state": {"method": "r²SCAN", "program": "dft", "energy_above_hull_meV_per_atom": 13, "magnetic_order": "none"}, "notes_on_the_results": {"notes": ["ε∞ is 6.03 and ε₀ is 51.0, and 1/ε∞ − 1/ε₀, as a mean over directions, is 0.145. The longitudinal polar modes that screen most lie between 23 and 85 meV. One mean stands for them only roughly.", "Electrons, at the zone-boundary point k = (0.5, 0, 0.5): the conductivity mass is 1.1, and α uses ⟨√m⟩² = 0.97. Summed over the polar modes, α is 2.26, and with a mean phonon of 57 meV the length √(ħ/2mω) is 8.3 Å. The polaron is bound by 134 meV, and its mass is 1.7. Many carriers would lie further from the edge than the band was followed, so the conductivity mass and the polaron's mass are rough. Another valley at a point near k = (0.36, 0.36, 0.04), 0.05 eV further from the gap, is left out.", "Holes, at the zone-boundary point k = (0, 1, 0.5): the conductivity mass is 1.2, and α uses ⟨√m⟩² = 1.3, over 2 bands. Summed over the polar modes, α is 2.61, and with a mean phonon of 58 meV the length √(ħ/2mω) is 7.1 Å. The polaron is bound by 157 meV, and its mass is 2.2. With the band's anisotropy, the coupling adds to the polaron's mass, to first order, as α = 2.92 would in a round band. The bands' mixing, which is left out, would make the polaron heavier. By direction and band, the masses run from about 0.61 to 4.2 or more, so one mass stands for them only roughly. The band is no ellipsoid, and by a rough estimate its warping could change the polaron's mass by a tenth to a fifth.", "Each band within 0.12 eV of an edge is calculated out to 0.4 Å⁻¹ from it, and interpolated smoothly between the calculated directions. The conductivity mass is from the carriers' mean squared speed in those bands, by Boltzmann's weights. Their kT is set to two fifths of the phonons' energy, so that a parabolic band's current would be carried at that energy.", "For the coupling and the range of masses, a band is taken as a parabola in each direction, which understates α and the polaron's mass where it flattens further out. Where it doesn't reach the phonons' energy, the parabola is fitted where it comes nearest to that, and is rough. In the coupling, a split-off band counts by its Boltzmann factor at 300 K, or is left out if it's over 0.04 eV away and flat in some direction. A polaron's mass is the conductivity mass times the factor that Feynman's whole solution gives for the ellipsoid that best fits its band.", "The remaining notes are on the crystal's structure and ground state.", "Without spin–orbit coupling, a wide gap in r²SCAN of an oxide of Bi is typically within about 10% of the measured edge of absorption."]}, "run_times": {"this_property": ["r²SCAN DFPT Γ-point phonons, permittivity and Born charges with their ground state (19 atoms, 54 k-points, 54-point k-mesh for the density and further k-points of its own for the field's response): 48 s on 16 vCPUs (AMD EPYC).", "r²SCAN DFPT Γ-point phonons with their ground state (19 atoms, 176 k-points): 90 s on 16 vCPUs (AMD EPYC).", "r²SCAN single point with band energies, 4 runs (19 atoms, 54 k-points): from 6 s (bands at 33 k-points) to 14 s (bands at 189 k-points) on 16 vCPUs (AMD EPYC), summing to 35 s.", "r²SCAN single point with band energies, 2 runs (19 atoms, 54 k-points): 13 s (bands at 19 k-points) and 42 s (bands at 30 k-points) on 4 vCPUs.", "Together these used 50 vCPU-minutes."]}}